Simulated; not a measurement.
{"material": "amorphous SiO₂/largely crystalline HfO₂ with an oxide layer of 75% Be and 25% Ca", "family": "dipole layers between amorphous silica and largely crystalline hafnia", "design": {"dopant": "Be", "codopant": "Ca", "share": 25}, "added_cations_1e14_per_cm2": {"Be": 5.44, "Ca": 1.81}, "method": "Learned potentials made this structure. NEP89 quenched the two films, and PET-MAD relaxed them, and then, with every mass set to 25 u, melted the middle of the stack at 5000 K, held it at 3200 K for 4.5 ps, cooled it to 1400 K in 9 ps and then to 100 K, and relaxed it. r²SCAN at 500 eV (PAW, Γ point, dipole correction) then relaxed it for up to 12 steps, towards 0.12 eV/Å. Atoms tagged 0 stayed where the potentials put them, and those tagged 2 moved as one body. The undoped stacks' and crystalline oxides' values were calculated beforehand in the DFT code, with the same PAW files. A threshold shift is the vacuum step of a blank, which is the same stack with a layer of HfO₂, less this stack's.", "check_against_measurements": "This method missed its check: for six elements, differences between mean shifts were 0.32 V off, where 0.25 was allowed and predicting no change gives 0.44. That supports a large change's direction, and not its size. The other quantities are unchecked. No measured shift was compared for Be. No measured shift was compared for Ca.", "limits": "There is no silicon channel, gate metal or fixed charge, and the layer was put at the interface by hand. The potentials have no explicit long-range electrostatics. PET-MAD's energies favour large dipoles more than r²SCAN's do, so it probably exaggerates differences between layers. The slab's free faces can set its gap. The melt's height is fixed by an assumed volume for each oxide, which the added thickness mostly repeats.", "note": "This is one small glass. Its step scatters from glass to glass by 0.6 to 1.2 V, depending on the layer, so only the mean of many is a prediction. A state's shares are as the DFT code divides it among the atoms, and another division would give other shares.", "zero_of_the_shifts": "The blank only adds HfO₂ to HfO₂, which should shift nothing, yet its vacuum step lies 0.26 ± 0.05 V from that of the stack with no layer, for an unknown cause. So the zero of these shifts is unsure by about that much, and those from the blank were mostly more negative than the measured ones. This layer's mean shift is negative from the blank and positive from the stack with no layer, so the calculation doesn't show which way it moves a threshold.", "threshold_shift_of_all_cells_V": {"mean": -0.222, "standard_error": 0.069, "cells": 128, "mean_from_the_stack_with_no_layer": 0.042}, "r2SCAN": {"vacuum_step_hafnia_less_silica_eV": -1.127, "slab_gap_eV": 3.673, "highest_filled_state_shares": {"Si": 0.02, "O": 0.94, "Hf": 0.01, "Be": 0.03, "Ca": 0.0}, "lowest_empty_state_shares": {"Si": 0.0, "O": 0.4, "Hf": 0.6, "Be": 0.0, "Ca": 0.0}, "threshold_shift_V": 0.166, "largest_force_left_eV_per_angstrom": 0.114, "dopants": {"Be": {"effective_coordination_number": 3.18, "oxygen_bond_angstrom": 1.571, "share_of_its_oxygens_on_Si": 0.75, "share_of_its_oxygens_on_Hf": 0.44}, "Ca": {"effective_coordination_number": 5.14, "oxygen_bond_angstrom": 2.328, "share_of_its_oxygens_on_Si": 0.92, "share_of_its_oxygens_on_Hf": 0.15}}, "Si_O_Si_bridges": 38, "oxygens_on_one_Si": 21, "O_O_bonds": 0}, "structure_from_the_learned_potentials": {"cell_angstrom": [10.5, 10.5, 28.0], "elements": "Si O Si O O Si Si O Si O O O O Si O Si O O O O Si O Si O O Si Si Si O O O O Si O O Si O O O Si O O O Si O Si O O O O O O O Si Si O O O O O O O Si Si Si O Si O O Si O O Hf Hf Hf Hf Hf O O O Hf Hf O Hf Hf O O O O O O Hf O O O O O O Hf Hf O Hf O O O O O O Hf O O O Hf O Hf O Hf Hf O O O O O Hf O Hf O O O O O Hf Hf O Hf Hf O O O O O O O O O O O O Be Ca Be Be Be O Ca O Be O O Be", "tags": "1111001010010000000001011110000101010010101000101011001100011111111100112221222221112211211212121111121211121212221211212212121212211221211121221111111111111111", "positions_angstrom": [[7.126, 4.779, 9.281], [1.703, 2.697, 12.847], [9.436, 0.154, 11.394], [9.204, 9.635, 12.694], [0.617, 8.298, 5.935], [5.634, 7.336, 8.615], [4.932, 3.236, 11.094], [6.863, 6.361, 9.065], [4.575, 8.675, 16.392], [8.092, 10.269, 8.011], [0.619, 5.64, 6.07], [4.862, 7.971, 9.866], [3.835, 1.949, 5.444], [0.667, 4.243, 6.901], [4.625, 6.351, 7.789], [8.202, 0.136, 6.417], [4.425, 3.103, 7.686], [7.179, 9.641, 5.605], [0.771, 4.534, 8.499], [8.822, 2.155, 8.645], [4.677, 1.736, 8.524], [5.976, 4.048, 10.127], [8.435, 2.931, 7.278], [2.614, 9.477, 10.069], [8.962, 6.376, 12.473], [2.984, 5.713, 11.928], [1.538, 1.404, 13.781], [1.352, 7.004, 6.531], [7.817, 1.752, 6.294], [5.42, 7.312, 5.443], [9.778, 3.491, 6.578], [0.089, 9.849, 10.518], [3.579, 0.453, 6.088], [8.427, 4.748, 10.242], [2.006, 3.444, 6.468], [3.689, 8.522, 10.841], [9.753, 10.49, 5.936], [1.272, 7.04, 8.164], [3.993, 6.464, 13.163], [5.799, 8.831, 6.009], [2.692, 7.273, 11.255], [2.869, 7.014, 5.982], [1.325, 10.393, 13.211], [7.788, 0.97, 9.06], [6.238, 1.427, 8.848], [0.658, 9.84, 6.432], [10.479, 6.338, 10.415], [2.009, 0.063, 5.878], [1.651, 5.464, 12.922], [0.725, 9.852, 8.041], [4.336, 8.998, 12.216], [6.822, 0.058, 12.947], [3.978, 0.544, 7.666], [3.627, 3.347, 6.29], [7.991, 6.537, 13.82], [1.58, 1.342, 9.333], [5.976, 8.555, 7.602], [4.214, 4.76, 5.691], [7.401, 4.099, 7.801], [7.19, 7.92, 13.644], [4.386, 7.995, 14.926], [4.126, 2.219, 10.038], [9.458, 5.372, 11.298], [1.163, 5.886, 9.346], [6.648, 1.605, 13.29], [3.938, 4.341, 11.761], [1.318, 10.318, 9.467], [10.115, 4.06, 12.0], [4.566, 9.791, 5.527], [4.319, 6.324, 6.187], [8.078, 0.335, 10.503], [2.269, 5.199, 10.31], [6.924, 4.532, 21.025], [9.511, 2.778, 22.124], [4.261, 9.781, 22.116], [2.487, 6.182, 17.766], [9.513, 9.778, 22.121], [8.364, 1.032, 22.549], [5.514, 6.279, 20.54], [2.793, 6.281, 20.736], [1.677, 4.532, 21.027], [5.725, 6.309, 18.45], [4.228, 7.52, 17.499], [10.059, 2.78, 18.297], [9.51, 6.277, 22.123], [5.555, 4.534, 22.5], [1.519, 7.731, 18.822], [6.625, 4.585, 18.985], [0.304, 8.034, 22.49], [1.527, 0.819, 18.827], [4.085, 4.99, 18.273], [1.677, 8.032, 21.02], [9.977, 1.613, 11.683], [8.363, 4.532, 22.551], [0.221, 4.163, 14.588], [0.304, 4.527, 22.497], [6.048, 3.51, 16.632], [9.358, 0.904, 18.413], [0.664, 6.097, 14.925], [10.398, 9.846, 14.74], [6.343, 1.42, 18.338], [6.926, 8.026, 21.021], [2.649, 6.068, 15.658], [2.79, 2.784, 20.74], [0.086, 1.483, 14.662], [6.073, 1.569, 14.832], [6.954, 6.231, 16.792], [0.266, 2.774, 20.541], [5.248, 3.176, 18.46], [8.045, 6.277, 20.73], [6.868, 7.906, 18.801], [5.511, 2.79, 20.54], [6.927, 1.031, 21.022], [2.79, 9.782, 20.728], [0.063, 9.88, 18.426], [5.553, 1.033, 22.488], [5.571, 0.912, 16.584], [2.266, 1.126, 16.842], [8.364, 8.024, 22.549], [3.974, 2.022, 17.368], [8.04, 2.783, 20.735], [3.114, 8.035, 22.547], [7.127, 5.195, 14.097], [4.261, 2.783, 22.126], [0.605, 7.998, 14.272], [1.675, 1.031, 21.022], [0.937, 2.669, 16.866], [3.114, 1.03, 22.547], [9.175, 4.548, 18.618], [0.263, 9.782, 20.536], [5.554, 8.032, 22.492], [7.836, 8.104, 16.836], [7.562, 4.432, 15.899], [3.113, 4.535, 22.557], [4.262, 6.282, 22.126], [10.148, 6.207, 18.661], [5.513, 9.777, 20.533], [8.725, 9.458, 15.705], [8.972, 6.543, 15.182], [9.394, 8.099, 18.125], [0.27, 6.277, 20.543], [9.036, 3.159, 16.396], [0.304, 1.026, 22.495], [8.037, 9.779, 20.739], [0.894, 10.014, 16.555], [0.543, 6.129, 16.896], [3.845, 10.091, 16.642], [1.397, 4.841, 18.894], [9.217, 2.712, 12.393], [1.573, 2.949, 10.609], [3.668, 6.592, 14.663], [7.631, 9.339, 13.142], [4.57, 7.98, 13.293], [6.117, 9.269, 16.519], [0.754, 8.268, 12.05], [5.594, 2.343, 12.246], [10.38, 2.884, 15.528], [2.672, 1.398, 14.925], [7.993, 2.52, 13.237], [0.886, 4.023, 13.152]]}, "structure_after_r2SCAN": {"cell_angstrom": [10.5, 10.5, 28.0], "elements": "Si O Si O O Si Si O Si O O O O Si O Si O O O O Si O Si O O Si Si Si O O O O Si O O Si O O O Si O O O Si O Si O O O O O O O Si Si O O O O O O O Si Si Si O Si O O Si O O Hf Hf Hf Hf Hf O O O Hf Hf O Hf Hf O O O O O O Hf O O O O O O Hf Hf O Hf O O O O O O Hf O O O Hf O Hf O Hf Hf O O O O O Hf O Hf O O O O O Hf Hf O Hf Hf O O O O O O O O O O O O Be Ca Be Be Be O Ca O Be O O Be", "tags": "1111001010010000000001011110000101010010101000101011001100011111111100112221222221112211211212121111121211121212221211212212121212211221211121221111111111111111", "positions_angstrom": [[7.15, 4.79, 9.27], [1.874, 3.018, 12.65], [9.577, 0.307, 11.318], [9.404, 9.852, 12.66], [0.617, 8.298, 5.935], [5.634, 7.336, 8.615], [4.946, 3.305, 11.068], [6.863, 6.361, 9.065], [4.777, 9.126, 16.161], [8.092, 10.269, 8.011], [0.619, 5.64, 6.07], [4.938, 8.008, 9.877], [3.835, 1.949, 5.444], [0.667, 4.243, 6.901], [4.625, 6.351, 7.789], [8.202, 0.136, 6.417], [4.425, 3.103, 7.686], [7.179, 9.641, 5.605], [0.771, 4.534, 8.499], [8.822, 2.155, 8.645], [4.677, 1.736, 8.524], [6.034, 4.017, 10.088], [8.435, 2.931, 7.278], [2.734, 9.618, 9.857], [9.06, 6.582, 12.39], [3.111, 5.897, 11.822], [1.773, 1.73, 13.595], [1.352, 7.004, 6.531], [7.817, 1.752, 6.294], [5.42, 7.312, 5.443], [9.778, 3.491, 6.578], [0.229, 9.976, 10.479], [3.579, 0.453, 6.088], [8.455, 4.811, 10.233], [2.006, 3.444, 6.468], [3.729, 8.685, 10.72], [9.753, 10.49, 5.936], [1.272, 7.04, 8.164], [4.118, 6.746, 13.022], [5.799, 8.831, 6.009], [2.741, 7.429, 11.117], [2.869, 7.014, 5.982], [1.592, 10.716, 13.04], [7.788, 0.97, 9.06], [6.238, 1.427, 8.848], [0.658, 9.84, 6.432], [10.506, 6.398, 10.342], [2.009, 0.063, 5.878], [1.766, 5.725, 12.804], [0.725, 9.852, 8.041], [4.328, 9.295, 12.056], [6.936, 0.153, 12.998], [3.978, 0.544, 7.666], [3.627, 3.347, 6.29], [8.261, 6.702, 13.864], [1.639, 1.45, 9.121], [5.976, 8.555, 7.602], [4.214, 4.76, 5.691], [7.401, 4.099, 7.801], [7.513, 8.126, 13.883], [4.531, 8.357, 14.746], [4.122, 2.277, 10.03], [9.479, 5.485, 11.254], [1.198, 5.9, 9.315], [6.745, 1.733, 13.183], [4.104, 4.557, 11.704], [1.4, 10.436, 9.37], [10.198, 4.224, 11.956], [4.566, 9.791, 5.527], [4.319, 6.324, 6.187], [8.167, 0.382, 10.502], [2.337, 5.28, 10.264], [7.074, 5.044, 20.77], [9.661, 3.291, 21.868], [4.411, 10.293, 21.861], [2.711, 6.676, 17.608], [9.663, 10.29, 21.866], [8.514, 1.544, 22.294], [5.664, 6.792, 20.285], [2.943, 6.793, 20.481], [1.827, 5.044, 20.772], [5.922, 6.822, 18.206], [4.4, 8.01, 17.303], [10.284, 3.154, 18.02], [9.66, 6.79, 21.868], [5.705, 5.046, 22.245], [1.675, 8.288, 18.622], [6.836, 5.087, 18.722], [0.454, 8.546, 22.234], [1.698, 1.311, 18.596], [4.285, 5.444, 18.082], [1.827, 8.544, 20.765], [10.142, 1.781, 11.484], [8.513, 5.044, 22.296], [0.411, 4.463, 14.478], [0.454, 5.039, 22.242], [6.378, 3.719, 16.532], [9.583, 1.307, 18.161], [0.952, 6.372, 14.782], [10.729, 10.123, 14.525], [6.541, 1.831, 18.357], [7.076, 8.539, 20.766], [2.934, 6.331, 15.536], [2.94, 3.296, 20.485], [0.309, 1.793, 14.444], [6.27, 1.854, 14.738], [7.07, 6.699, 16.544], [0.416, 3.286, 20.286], [5.405, 3.659, 18.276], [8.195, 6.79, 20.474], [7.062, 8.394, 18.551], [5.661, 3.302, 20.285], [7.077, 1.544, 20.767], [2.94, 10.294, 20.473], [0.291, 10.275, 18.185], [5.703, 1.545, 22.233], [5.849, 1.343, 16.537], [2.522, 1.531, 16.642], [8.514, 8.536, 22.294], [4.196, 2.444, 17.216], [8.19, 3.295, 20.48], [3.264, 8.547, 22.292], [7.495, 5.33, 14.189], [4.411, 3.295, 21.871], [0.866, 8.243, 14.054], [1.825, 1.543, 20.767], [1.164, 3.065, 16.637], [3.264, 1.542, 22.292], [9.319, 5.068, 17.907], [0.413, 10.295, 20.281], [5.704, 8.544, 22.238], [8.019, 8.523, 16.498], [7.935, 4.767, 16.077], [3.263, 5.047, 22.302], [4.412, 6.794, 21.87], [10.319, 6.696, 18.374], [5.663, 10.289, 20.278], [8.961, 9.848, 15.377], [9.324, 6.773, 15.146], [9.572, 8.547, 17.835], [0.42, 6.789, 20.288], [9.233, 3.248, 16.188], [0.454, 1.539, 22.24], [8.187, 10.291, 20.484], [1.173, 10.383, 16.346], [0.863, 6.752, 16.713], [4.081, 10.541, 16.449], [1.525, 5.328, 18.657], [9.352, 2.845, 12.231], [1.523, 3.018, 10.45], [3.927, 6.87, 14.544], [7.896, 9.58, 13.35], [4.546, 8.312, 13.138], [6.323, 9.689, 16.282], [0.678, 8.215, 11.85], [5.576, 2.383, 12.209], [10.581, 3.143, 15.32], [2.903, 1.808, 14.733], [8.064, 2.616, 12.904], [1.011, 4.29, 13.022]]}, "run_times": ["melt and quench of 2 cells with the learned potential PET-MAD, 64 runs (160 atoms): 3,147 to 11,234 s each on 4 vCPUs (AMD EPYC, Intel Xeon).", "r²SCAN relaxation, 128 runs (160 atoms): 100 to 1,109 s each on 16 vCPUs (AMD EPYC, Intel Xeon).", "HSE06 single point, 4 runs (160 atoms): 388 to 697 s each on 16 vCPUs (AMD EPYC, Intel Xeon)."]}